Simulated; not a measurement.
{"formula": "C20H16N14Ni", "space_group": "P-1", "property": "Bader charges", "method": {"name": "r²SCAN+rVV10, with Bader's analysis of the density", "program": "our DFT code", "known_error": "In our tests on over 100 crystals, our DFT code's and VASP's mean charges of an element differed by 0.01 e in the median, and by about 0.3 e at most, in perchlorates, where our DFT code's match a calculation with all the electrons."}, "notes": ["Sites are numbered by element in the order of the structure's list, and are given only where an element's atoms differ by 0.05 e or more.", "A Bader charge is not an oxidation state: in a salt it's usually smaller, and in an alloy it also counts how the atoms share the space.", "Our own script averages the atoms' charges, and gives any maximum of the density on a bond between two like atoms of a non-metal or metalloid to those atoms.", "The remaining notes are on the crystal's structure and ground state.", "Without a U, the gap in r²SCAN+rVV10 of a compound with moments on an open d shell can be several times too narrow.", "r²SCAN+rVV10 can choose the wrong magnetic order, or give one to a crystal that really has none."], "caution": "The crystal's structure or ground state is in some doubt; see the notes after the results.", "structure": {"cell": {"a": 7.957, "b": 8.174, "c": 8.885, "alpha": 81.51, "beta": 66.03, "gamma": 85.27}, "sites": [["Ni", "1a", 0, 0, 0], ["C", "2i", 0.0878, 0.8368, 0.3094], ["C", "2i", 0.1514, 0.4285, 0.1317], ["C", "2i", 0.1872, 0.6339, 0.4641], ["C", "2i", 0.2293, 0.3022, 0.8523], ["C", "2i", 0.2819, 0.5088, 0.9869], ["C", "2i", 0.3029, 0.8665, 0.7034], ["C", "2i", 0.3226, 0.4427, 0.8415], ["C", "2i", 0.3819, 0.1684, 0.343], ["C", "2i", 0.4308, 0.0973, 0.197], ["C", "2i", 0.4796, 0.8133, 0.606], ["N", "2i", 0.0446, 0.9012, 0.2036], ["N", "2i", 0.0704, 0.291, 0.1361], ["N", "2i", 0.1103, 0.2285, 0.9957], ["N", "2i", 0.1317, 0.7841, 0.4328], ["N", "2i", 0.2396, 0.5039, 0.5053], ["N", "2i", 0.2654, 0.9283, 0.8444], ["N", "2i", 0.3977, 0.9476, 0.8949], ["H", "2i", 0.1089, 0.4736, 0.251], ["H", "2i", 0.1865, 0.8578, 0.6718], ["H", "2i", 0.2471, 0.2464, 0.7436], ["H", "2i", 0.2412, 0.2078, 0.4115], ["H", "2i", 0.346, 0.6191, 0.9906], ["H", "2i", 0.3316, 0.0745, 0.1481], ["H", "2i", 0.4215, 0.4954, 0.7222], ["H", "2i", 0.4964, 0.2429, 0.5042]], "relaxed_in": "r²SCAN+rVV10", "starting_structure": "a measured one from the Crystallography Open Database"}, "values": {"mean_charges_e": {"Ni": 1.3, "C": 0.56, "N": -1.02, "H": 0.12}, "charges_of_unlike_sites_e": {"C1": 1.78, "C2": 0.55, "C3": 1.7, "C4": 0.55, "C5": -0.03, "C6": 0.52, "C7": -0.01, "C8": -0.02, "C9": 0.53, "C10": -0.02, "N1": -1.42, "N2": -0.67, "N3": -0.74, "N4": -1.52, "N5": -1.36, "N6": -0.76, "N7": -0.68, "H1": 0.11, "H2": 0.16, "H3": 0.11, "H4": 0.12, "H5": 0.09, "H6": 0.14, "H7": 0.13, "H8": 0.1}, "mean_basin_volumes_Å3": {"Ni": 8.8, "C": 10.0, "N": 15.4, "H": 5.7}}, "ground_state": {"method": "r²SCAN+rVV10", "program": "our DFT code", "energy_above_hull_meV_per_atom": 324, "magnetic_order": "ferromagnetic", "kind_of_order_is_decided_in_this_method": false}, "notes_on_the_results": {"notes": ["The remaining notes are on the crystal's structure and ground state.", "Its volume ends 6% smaller than in the measured structure from which it began. The calculation leaves out thermal and zero-point expansion.", "The magnetic order is undecided, since the lowest states are too close to rank with confidence. The spins lie 8.0 Å or more apart and hardly couple, so they would be paramagnetic at all but the lowest temperatures."]}, "run_times": {"this_property": ["Our DFT code, r²SCAN+rVV10 single point with Bader charges (51 atoms, 80 k-points, spin-polarised): 99 s on 16 vCPUs (AMD EPYC)."]}}